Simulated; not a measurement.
{"formula": "Sr6BiO8", "space_group": "Fm-3m", "property": "plasma frequency and Fermi velocity", "method": {"name": "r²SCAN", "program": "The DFT code and BoltzTraP2 26.3.1", "known_error": "In our tests on 28 metals, its plasma frequencies missed the measured ones by 13% in the median and were mostly too high, most of all in the magnets Fe and FeSn, at 1.7 and 2.6 times the measured."}, "notes": ["BoltzTraP2 interpolated the bands from 35 irreducible k-points. The sums over the Fermi surface are at 300 K, without spin–orbit coupling. The plasma frequency is Drude's, unscreened. All electrons are taken to have one mean free path λ, which isn't calculated. Correlations that make electrons heavier are left out.", "These are the figures of the magnetic order that is given, and can change much with that order.", "The remaining notes are on the crystal's structure and ground state.", "Without a U, r²SCAN can turn an insulating oxide or halide with moments into a metal.", "r²SCAN can give a metal moments that are too large, or that the real one lacks, and can choose the wrong order."], "caution": "The crystal's structure or ground state is in some doubt; see the notes after the results.", "structure": {"cell": {"a": 10.247}, "sites": [["Sr", "24d", 0, 0.25, 0.25], ["Bi", "4a", 0, 0, 0], ["O", "8c", 0.25, 0.25, 0.25], ["O", "24e", 0.2218, 0, 0]], "relaxed_in": "r²SCAN", "starting_structure": "a calculated one from the Alexandria database"}, "values": {"plasma_frequency_eV": 1.23, "rms_fermi_velocity_1e5_m_per_s": 2.19, "resistivity_times_mean_free_path_1e-16_ohm_m2": 82.0, "spin_polarisation_of_current_percent": -31}, "ground_state": {"method": "r²SCAN", "program": "dft", "energy_above_hull_meV_per_atom": 34, "magnetic_order": "ferromagnetic", "kind_of_order_is_decided_in_this_method": false}, "notes_on_the_results": {"notes": ["The mean plasma frequency is 0.72 eV for the majority spin and 0.99 eV for the minority spin, which add in squares. In these sums the two spins have 0.17 and 0.05 states per eV and atom, with root-mean-square velocities of 1.46 and 3.73 × 10⁵ m/s. With one relaxation time, the current's spin polarisation is 31%, in favour of the minority spin.", "The remaining notes are on the crystal's structure and ground state.", "The magnetic order is undecided, since the lowest states are too close to rank with confidence.", "The ground state's Fermi level lies about 1.0 eV above a gap of about 1.0 eV, with 1 electron between them for every 15 atoms, and about 0.5 eV below a gap of about 2.3 eV, with 1 hole between them for every 15 atoms.", "By the formula's charges, its Bi has a partly filled s shell, so in the real crystal those ions may split into two valences, and have no moments. In our tests the lowest forms of BaBiO₃, SrBiO₃ and BiO₂ had two Bi sites and no moments."]}, "run_times": {"this_property": ["r²SCAN single point with band energies, 3 runs (15 atoms, 7×7×7 k-mesh, spin-polarised): from 10 s (bands at 20 k-points) to 28 s (bands at 320 k-points) on 16 vCPUs (AMD EPYC), summing to 49 s.", "BoltzTraP2, band interpolation and Boltzmann transport, 2 runs (15 atoms, 2 bands): 2 s (20 irreducible k-points) and 3 s (35 irreducible k-points) on 4 vCPUs (AMD EPYC).", "Together these used 13 vCPU-minutes."]}}